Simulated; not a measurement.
{"title": "Bi in place of Si, by its depth in Si(001)-2×1, strained by +1.5% in its plane", "sort": "surface segregation", "process": "epitaxy on Si from the vapour, or its doping, pretreatment or contamination", "equation": "Bi (deep) + Si (shallow) → Bi (shallow) + Si (deep)", "surface": "Si(001)-2×1, strained by +1.5% in its plane: rows of dimers, eight to a cell. It is clean.", "series": [{"series": "surface segregation, as the dopant changes (crystal: Si; face: (001)-2×1; cover: none; strain: strained by +1.5% in its plane)", "what_changes": "the dopant", "here": "Bi"}, {"series": "surface segregation, as the strain changes (dopant: Bi; crystal: Si; face: (001)-2×1; cover: none)", "what_changes": "the strain", "here": "strained by +1.5% in its plane"}, {"series": "surface segregation, as the cover changes (dopant: Bi; crystal: Si; face: (001)-2×1; strain: strained by +1.5% in its plane)", "what_changes": "the cover", "here": "none"}], "method": {"slab": "The slab has 14 atomic layers, and was built, before its strain, at the bulk's r²SCAN+rVV10 lattice constants. Its lowest two layers are held, as is the underside's ending of H. The top's reconstruction and cover were chosen, and weren't tested against others. The dopant was relaxed from the lattice's sites. No other form, such as an interstitial, was searched for. For this record DFT relaxed all but the 64 held atoms of the slab's 256 (BiSi₂₂₃H₃₂), in a periodic cell of 15.61 by 15.61 Å at 90° (2.44 nm²) that is 30 Å high.", "dft": "Plane-wave PAW DFT in our DFT code, with a cutoff of 510 eV (around which the plane waves fade out), the single k-point (0.25, 0.25), Gaussian smearing of 0.02 eV and a dipole correction. Structures were converged on r²SCAN+rVV10's own forces, to 0.03 eV/Å unless a doubt says otherwise, by our optimiser, in which a learned potential only chooses the next point. Each energy is then a single point with a search for lower electronic states, magnetic ones included. The values in HSE06-D3(BJ), rev-vdW-DF2 and RPBE are such single points on r²SCAN+rVV10's structures, and not those methods' own minima or saddles. RPBE has no dispersion term, so can put a state that dispersion binds, as it does a large adsorbed molecule, far too high. The values on a finer k-mesh are single points on the same structures.", "search": "Each slab was relaxed by DFT from the built lattice, with no search for rebuilt forms, so a lower form may exist.", "warnings": "The optimiser's points go through the program's interface for dynamics, which can warn of a trajectory's energy whenever the search jumps to an unrelated structure. A real change of electronic state at a given structure shows against its single point, and is then listed as a doubt."}, "known_errors": ["This sort of step missed our check against measurements. Against 6 measured segregation enthalpies on Si(001) and Ge(001), r²SCAN+rVV10 was off by 0.29 eV on average (53% of their mean size), and too low in 4. On the same structures the error was 0.30 eV (53%) in HSE06-D3(BJ), 0.26 eV (47%) in rev-vdW-DF2, 0.28 eV (51%) in RPBE. Of 9 differences over 0.3 eV between those cases, r²SCAN+rVV10 had the right sign in 8, and was off by 0.39 eV (72%) on average. The references are all one laboratory's, from growth that may not have reached equilibrium, and no compound was checked.", "On our structures, mostly of non-metals, VASP's single points repeated 133 of r²SCAN+rVV10's barriers to 0.008 eV on average (1% of their mean size), and 159 reaction energies to 0.012 eV (1%). A finer k-mesh moved such values by under 0.01 eV on average (under 1%), and by 0.17 eV at most.", "Segregation energies can depend more on the k-mesh than that average, where the dopant gives a carrier. A dopant can also give its carrier to the surface's own states, and its energy then needn't have levelled off by the deep reference's layer.", "Energies are electronic ones, extrapolated to no smearing, with no zero-point, thermal or entropy terms and no spin–orbit coupling. They hold for this slab and coverage, and the slab's size wasn't varied for this case."], "doubts": ["Some of these results are doubtful; see the notes after them."], "values": [{"quantity": "segregation energy to the top atomic layer", "definition": "The neutral slab's energy with the Bi atom there, less that with it in the ninth atomic layer, so it's negative where the shallower site is favoured. There is one Bi atom to 244 Å² of the face, so neither state is the dilute bulk's.", "eV": {"r²SCAN+rVV10": -2.14, "HSE06-D3(BJ)": -2.01, "rev-vdW-DF2": -2.01, "RPBE": -2.07, "r²SCAN+rVV10 on a finer k-mesh": -2.05}, "agreement": "The slab's 3 methods with dispersion agree on the sign, and span 0.13 eV, or 6% of r²SCAN+rVV10's value. RPBE, without dispersion, has the same sign as r²SCAN+rVV10."}, {"quantity": "segregation energy to the second atomic layer", "definition": "As for the value before, at this site.", "eV": {"r²SCAN+rVV10": -0.61, "HSE06-D3(BJ)": -0.56, "rev-vdW-DF2": -0.65, "RPBE": -0.66, "r²SCAN+rVV10 on a finer k-mesh": -0.58}, "agreement": "The slab's 3 methods with dispersion agree on the sign, and span 0.09 eV, or 15% of r²SCAN+rVV10's value. RPBE, without dispersion, has the same sign as r²SCAN+rVV10."}, {"quantity": "segregation energy to the third atomic layer (between the dimer rows)", "definition": "As for the value before, at this site.", "eV": {"r²SCAN+rVV10": -0.49, "HSE06-D3(BJ)": -0.44, "rev-vdW-DF2": -0.49, "RPBE": -0.51, "r²SCAN+rVV10 on a finer k-mesh": -0.48}, "agreement": "The slab's 3 methods with dispersion agree on the sign, and span 0.05 eV, or 10% of r²SCAN+rVV10's value. RPBE, without dispersion, has the same sign as r²SCAN+rVV10."}, {"quantity": "segregation energy to the third atomic layer (under a dimer row)", "definition": "As for the value before, at this site.", "eV": {"r²SCAN+rVV10": -0.17, "HSE06-D3(BJ)": -0.04, "rev-vdW-DF2": -0.18, "RPBE": -0.17, "r²SCAN+rVV10 on a finer k-mesh": -0.15}, "agreement": "The slab's 3 methods with dispersion agree on the sign, and span 0.14 eV, or 82% of r²SCAN+rVV10's value. RPBE, without dispersion, has the same sign as r²SCAN+rVV10."}, {"quantity": "segregation energy to the fourth atomic layer (between the dimer rows)", "definition": "As for the value before, at this site.", "eV": {"r²SCAN+rVV10": -0.42, "HSE06-D3(BJ)": -0.4, "rev-vdW-DF2": -0.4, "RPBE": -0.41, "r²SCAN+rVV10 on a finer k-mesh": -0.42}, "agreement": "The slab's 3 methods with dispersion agree on the sign, and span 0.02 eV, or 5% of r²SCAN+rVV10's value. RPBE, without dispersion, has the same sign as r²SCAN+rVV10."}, {"quantity": "segregation energy to the fourth atomic layer (under a dimer row)", "definition": "As for the value before, at this site.", "eV": {"r²SCAN+rVV10": -0.34, "HSE06-D3(BJ)": -0.22, "rev-vdW-DF2": -0.26, "RPBE": -0.27, "r²SCAN+rVV10 on a finer k-mesh": -0.25}, "agreement": "The slab's 3 methods with dispersion agree on the sign, and span 0.12 eV, or 35% of r²SCAN+rVV10's value. RPBE, without dispersion, has the same sign as r²SCAN+rVV10."}, {"quantity": "segregation energy to the sixth atomic layer", "definition": "As for the value before, at this site.", "eV": {"r²SCAN+rVV10": -0.14, "HSE06-D3(BJ)": -0.15, "rev-vdW-DF2": -0.13, "RPBE": -0.13, "r²SCAN+rVV10 on a finer k-mesh": -0.13}, "agreement": "The slab's 3 methods with dispersion agree on the sign, and span 0.02 eV, or 14% of r²SCAN+rVV10's value. RPBE, without dispersion, has the same sign as r²SCAN+rVV10."}], "notes": ["HSE06-D3(BJ)'s values are less sure, since the program warned of the state “Bi in the top atomic layer”, the state “Bi in the second atomic layer”, the state “Bi in the third atomic layer (between the dimer rows)”, the state “Bi in the third atomic layer (under a dimer row)”, the state “Bi in the fourth atomic layer (between the dimer rows)”, the state “Bi in the fourth atomic layer (under a dimer row)”, the state “Bi in the sixth atomic layer” and the state “Bi in the ninth atomic layer” (dispersion reference change, gap may close)."], "states": {"about": "All of these are r²SCAN+rVV10's, unless a key names another method. An atom's number is its place in the cell, and a bonded neighbour is any atom within about 1.3 times the sum of the covalent radii, which at a saddle can be a mere contact. Bader's charges are left out where their basins were doubtful, and on a slab with covalent bonds between like atoms, where their signs can mislead. Löwdin's are on another scale, and are too positive by the electrons that their orbitals miss, as their mean shows. Atoms' moments are Hirshfeld's. A slab's gap and edges are those of the whole thin slab at its k-points, surface states and underside included, so they aren't the material's own. Those points omit Γ, so they can overstate even the slab's gap, and serve only to compare states. The dipole is the whole cell's, and is positive where its positive end is on top.", "each": [{"state": "Bi in the top atomic layer", "formula": "BiSi₂₂₃H₃₂", "forms_relaxed_by_dft": 2, "bonded_neighbours_Å": {"Bi11": "Si27 2.72, Si23 2.72, Si12 2.73"}, "loewdin_charges_e": {"Bi11": 0.2, "mean of all atoms": 0.04}, "moments_muB": {"cell": 1.0, "Si12": 0.55}, "gap_eV": {"r²SCAN+rVV10": 0.37, "HSE06-D3(BJ)": 0.68}, "band_edges_from_the_vacuum_eV": {"r²SCAN+rVV10": {"highest_filled": -5.08, "lowest_empty": -4.71}, "HSE06-D3(BJ)": {"highest_filled": -5.19, "lowest_empty": -4.51}}, "dipole_e_Å": -0.19, "positions_Å": "Bi11 8.46 7.80 24.87; Si12 11.10 7.80 24.19; Si23 7.91 5.84 23.07; Si27 7.91 9.76 23.07"}, {"state": "Bi in the second atomic layer", "formula": "BiSi₂₂₃H₃₂", "forms_relaxed_by_dft": 5, "bonded_neighbours_Å": {"Bi23": "Si11 2.64, Si39 2.70, Si38 2.70, Si7 2.75"}, "loewdin_charges_e": {"Bi23": 0.28, "mean of all atoms": 0.04}, "moments_muB": {"cell": 1.0, "Si8": 0.24, "Si11": 0.11}, "gap_eV": {"r²SCAN+rVV10": 0.2, "HSE06-D3(BJ)": 0.34}, "band_edges_from_the_vacuum_eV": {"r²SCAN+rVV10": {"highest_filled": -5.01, "lowest_empty": -4.8}, "HSE06-D3(BJ)": {"highest_filled": -4.96, "lowest_empty": -4.62}}, "dipole_e_Å": -0.36, "positions_Å": "Si7 8.65 3.58 24.84; Si11 8.96 8.05 23.90; Bi23 7.81 5.73 23.36; Si38 5.63 5.87 21.77; Si39 9.84 5.84 21.58"}, {"state": "Bi in the third atomic layer (between the dimer rows)", "formula": "BiSi₂₂₃H₃₂", "forms_relaxed_by_dft": 2, "bonded_neighbours_Å": {"Bi38": "Si58 2.68, Si54 2.68, Si22 2.68, Si23 2.68"}, "loewdin_charges_e": {"Bi38": 0.3, "mean of all atoms": 0.04}, "moments_muB": {"cell": 1.0}, "gap_eV": {"r²SCAN+rVV10": 0.1, "HSE06-D3(BJ)": 0.13}, "band_edges_from_the_vacuum_eV": {"r²SCAN+rVV10": {"highest_filled": -4.96, "lowest_empty": -4.86}, "HSE06-D3(BJ)": {"highest_filled": -4.85, "lowest_empty": -4.71}}, "dipole_e_Å": -0.43, "positions_Å": "Si22 3.50 5.99 23.32; Si23 8.20 5.71 23.32; Bi38 5.85 5.85 22.04; Si54 5.83 3.72 20.41; Si58 5.88 7.98 20.41"}, {"state": "Bi in the third atomic layer (under a dimer row)", "formula": "BiSi₂₂₃H₃₂", "forms_relaxed_by_dft": 2, "bonded_neighbours_Å": {"Bi39": "Si55 2.63, Si59 2.63, Si24 2.69, Si23 2.69, Si8 3.22, Si11 3.22"}, "loewdin_charges_e": {"Bi39": 0.38, "mean of all atoms": 0.04}, "moments_muB": {"cell": 1.0, "Si8": 0.17, "Si11": 0.17}, "gap_eV": {"r²SCAN+rVV10": 0.16, "HSE06-D3(BJ)": 0.27}, "band_edges_from_the_vacuum_eV": {"r²SCAN+rVV10": {"highest_filled": -4.98, "lowest_empty": -4.82}, "HSE06-D3(BJ)": {"highest_filled": -4.92, "lowest_empty": -4.64}}, "dipole_e_Å": -0.44, "positions_Å": "Si8 10.76 3.90 23.94; Si11 8.75 7.80 23.94; Si23 7.75 5.77 23.38; Si24 11.76 5.94 23.38; Bi39 9.75 5.85 21.58; Si55 9.72 3.65 20.13; Si59 9.78 8.05 20.13"}, {"state": "Bi in the fourth atomic layer (between the dimer rows)", "formula": "BiSi₂₂₃H₃₂", "forms_relaxed_by_dft": 2, "bonded_neighbours_Å": {"Bi58": "Si75 2.66, Si38 2.67, Si42 2.67, Si74 2.68"}, "loewdin_charges_e": {"Bi58": 0.3, "mean of all atoms": 0.04}, "moments_muB": {"cell": 1.0, "Si9": 0.12}, "gap_eV": {"r²SCAN+rVV10": 0.12, "HSE06-D3(BJ)": 0.17}, "band_edges_from_the_vacuum_eV": {"r²SCAN+rVV10": {"highest_filled": -4.99, "lowest_empty": -4.87}, "HSE06-D3(BJ)": {"highest_filled": -4.88, "lowest_empty": -4.71}}, "dipole_e_Å": -0.52, "positions_Å": "Si38 5.84 5.62 22.12; Si42 5.84 9.98 22.12; Bi58 5.88 7.80 20.57; Si74 3.78 7.80 18.92; Si75 7.97 7.80 18.91"}, {"state": "Bi in the fourth atomic layer (under a dimer row)", "formula": "BiSi₂₂₃H₃₂", "forms_relaxed_by_dft": 2, "bonded_neighbours_Å": {"Bi59": "Si76 2.62, Si75 2.65, Si43 2.71, Si39 2.71"}, "loewdin_charges_e": {"Bi59": 0.2, "mean of all atoms": 0.04}, "moments_muB": {"cell": 1.0, "Si11": 0.32}, "gap_eV": {"r²SCAN+rVV10": 0.27, "HSE06-D3(BJ)": 0.44}, "band_edges_from_the_vacuum_eV": {"r²SCAN+rVV10": {"highest_filled": -5.11, "lowest_empty": -4.84}, "HSE06-D3(BJ)": {"highest_filled": -5.09, "lowest_empty": -4.65}}, "dipole_e_Å": -0.43, "positions_Å": "Si39 9.75 5.49 21.90; Si43 9.75 10.11 21.89; Bi59 9.82 7.80 20.48; Si75 7.63 7.80 18.99; Si76 11.96 7.80 18.96"}, {"state": "Bi in the sixth atomic layer", "formula": "BiSi₂₂₃H₃₂", "forms_relaxed_by_dft": 2, "bonded_neighbours_Å": {"Bi87": "Si102 2.63, Si71 2.64, Si75 2.64, Si103 2.65"}, "loewdin_charges_e": {"Bi87": 0.3, "mean of all atoms": 0.04}, "moments_muB": {"cell": 1.0, "Si11": 0.12, "Si3": 0.11, "Si8": 0.11}, "gap_eV": {"r²SCAN+rVV10": 0.13, "HSE06-D3(BJ)": 0.19}, "band_edges_from_the_vacuum_eV": {"r²SCAN+rVV10": {"highest_filled": -5.01, "lowest_empty": -4.88}, "HSE06-D3(BJ)": {"highest_filled": -4.91, "lowest_empty": -4.72}}, "dipole_e_Å": -0.72, "positions_Å": "Si71 7.73 3.68 19.24; Si75 7.78 8.03 19.24; Bi87 7.76 5.86 17.75; Si102 5.64 5.85 16.19; Si103 9.96 5.85 16.27"}, {"state": "Bi in the ninth atomic layer", "formula": "BiSi₂₂₃H₃₂", "forms_relaxed_by_dft": 2, "bonded_neighbours_Å": {"Bi139": "Si122 2.63, Si151 2.63, Si155 2.63, Si123 2.64"}, "loewdin_charges_e": {"Bi139": 0.3, "mean of all atoms": 0.04}, "moments_muB": {"cell": 1.0}, "gap_eV": {"r²SCAN+rVV10": 0.12, "HSE06-D3(BJ)": 0.15}, "band_edges_from_the_vacuum_eV": {"r²SCAN+rVV10": {"highest_filled": -5.01, "lowest_empty": -4.88}, "HSE06-D3(BJ)": {"highest_filled": -4.89, "lowest_empty": -4.74}}, "dipole_e_Å": -1.04, "positions_Å": "Si122 5.63 7.80 15.17; Si123 9.97 7.80 15.23; Bi139 7.81 7.80 13.72; Si151 7.81 5.65 12.21; Si155 7.81 9.96 12.21"}]}, "notes_on_the_results": {"doubts": ["In the deep reference the dopant's carrier lies mostly on atoms of the surface. So that is no neutral dopant in the bulk, and each value depends on the reference's depth, through the two charges' attraction."]}, "run_times": ["a run of our DFT code that needed more memory, 18 runs (256 atoms): 1,600 to 5,013 s each on 16 vCPUs (AMD EPYC, Intel Xeon).", "r²SCAN+rVV10 relaxation in our DFT code, with the learned potential PET-MAD choosing the steps, 18 runs (256 atoms): 845 to 2,857 s each on 32 vCPUs (AMD EPYC, Intel Xeon).", "r²SCAN+rVV10 single point in our DFT code, with a search for lower electronic states, 19 runs (256 atoms): 443 to 1,971 s each on 16 vCPUs (AMD EPYC, AMD EPYC 9755, Intel Xeon).", "r²SCAN+rVV10 relaxation in our DFT code, with the learned potential PET-MAD choosing the steps (256 atoms): 1,810 s on 16 vCPUs (AMD EPYC).", "rev-vdW-DF2 single point in our DFT code, with a search for lower electronic states, 8 runs (256 atoms): 219 to 938 s each on 16 vCPUs (AMD EPYC, AMD EPYC 9755, Intel Xeon, Intel Xeon 6975P-C).", "RPBE single point in our DFT code, with a search for lower electronic states, 8 runs (256 atoms): 245 to 867 s each on 16 vCPUs (AMD EPYC, AMD EPYC 9755, Intel Xeon).", "HSE06-D3(BJ) single point in our DFT code, with a search for lower electronic states, 8 runs (256 atoms): 37 to 54 s each on one H100.", "r²SCAN+rVV10 single point in our DFT code, with a search for lower electronic states, 8 runs (256 atoms): 619 to 1,864 s each on 60 vCPUs (AMD EPYC, Intel Xeon)."]}